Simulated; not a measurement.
{"formula": "Y6Pt13Al4", "space_group": "Im-3m", "property": "optical response and colour of a metal", "method": {"name": "r²SCAN", "program": "dft", "known_error": "In our tests on 21 metals, its reflectance near 633 nm missed the measured one by 4 percentage points in the median, but by 19 to 28 in copper, TiN and AuAl₂, and in an earlier test by 38 in VN."}, "notes": ["The spectrum is that of independent particles, without local fields or spin–orbit coupling. The free electrons' damping isn't calculated, but taken as 0.1 eV. The transitions between bands are smeared by 0.1 eV, and their lifetimes, which would smooth peaks and dips, are left out.", "A reflectance is a flat surface's at normal incidence, and the colour is that of its mirror reflection in daylight. They and ε are means over polarisations. The film is free-standing and has that mean ε, and the sunlight is AM1.5G. The sphere is far smaller than the wavelength, and a value for a range is a mean over photon energy. The dip is the lowest clear local minimum from 390 to 750 nm, and its place is only rough.", "The lowest plasmon is taken as the first energy at which ε₁ rises through zero with an ε₂ under 2, or under 5 if that zero is sharp. The strongest peak of energy loss can lie far higher. Over 8 eV ε₁ often grazes zero, so the plasmon can be many eV wide, and another zero could have counted. Its energy hasn't been tested against measurement."], "structure": {"cell": {"a": 9.486}, "sites": [["Y", "12e", 0.3005, 0, 0], ["Pt", "2a", 0, 0, 0], ["Pt", "24h", 0, 0.3204, 0.3204], ["Al", "8c", 0.25, 0.25, 0.25]], "relaxed_in": "r²SCAN", "starting_structure": "a measured one from the Crystallography Open Database"}, "values": {"unscreened_plasma_energy_of_free_electrons_eV": 2.83, "lowest_plasmon_eV": 12.59, "interband_onset_eV": null, "reflectance_percent": {"450 nm": 42, "550 nm": 48, "633 nm": 53, "650 nm": 56}, "permittivity_at_633_nm": {"ε1": -3.2, "ε2": 14}, "dip_in_reflectance": {"wavelength_nm": 470, "reflectance_percent": 40}, "interband_ε2": {"0.5 eV": 60, "0.75 eV": 37, "1 eV": 32, "1.25 eV": 41, "1.5 eV": 32, "2 eV": 13, "3 eV": 16, "5 eV": 6.1}, "plasmonic_quality_−ε1/ε2_at_633_nm": 0.22, "colour_CIELAB": {"L*": 74, "a*": 0, "b*": 6, "C*": 6}, "sunlight_absorbed_by_an_opaque_piece_percent": 44, "daylight_through_a_10_nm_film_percent": 31, "absorption_of_a_small_sphere_in_water_um2_per_um3": {"400 to 700 nm": 16, "700 to 1350 nm": 4.5}, "mean_interband_ε2_from_800_to_2500_nm": 39}, "ground_state": {"method": "r²SCAN", "program": "dft", "energy_above_hull_meV_per_atom": 0, "magnetic_order": "none"}, "notes_on_the_results": {"notes": ["The mean ε₁ first rises through zero at 0.74 eV, but with an ε₂ of 39 that is too damped to count as a plasmon. The lowest zero that is sharp, or has little loss, is the plasmon at 12.59 eV.", "Up to 8 eV, the mean ε₂ of the transitions between bands has local peaks of 44 at 1.3 eV and 16 at 3.0 eV. It is already over 1 at 0.3 eV, the lowest energy that is looked at, so no onset is given. A clear window, in which it stays under 1 just above the plasmon, is looked for only where the plasmon lies under 5 eV.", "Between 0.5 and 5 eV, a small sphere of it in water absorbs with its most prominent peak at 2.52 eV, where its cross-section for each volume is 21 μm² per μm³ and ε is 0.93 + 11i. By 5 eV that cross-section has risen further, to 75. The sphere's plasmon needs ε₁ near −3.5 and a small ε₂."]}, "run_times": {"this_property": ["r²SCAN single point with independent-particle optics (23 atoms, 6×6×6 k-mesh, 219 empty bands): 16 min on 16 vCPUs (AMD EPYC)."]}}